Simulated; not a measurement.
{"formula": "Cs2Sn2Se2S", "space_group": "C2/m", "property": "Bader charges", "method": {"name": "r²SCAN+rVV10, with Bader's analysis of the density", "program": "our DFT code", "known_error": "In our tests on over 100 crystals, our DFT code's and VASP's mean charges of an element differed by 0.01 e in the median, and by about 0.3 e at most, in perchlorates, where our DFT code's match a calculation with all the electrons."}, "notes": ["A Bader charge is not an oxidation state: in a salt it's usually smaller, and in an alloy it also counts how the atoms share the space.", "Our own script averages the atoms' charges, and gives any maximum of the density on a bond between two like atoms of a non-metal or metalloid to those atoms.", "The values leave out spin–orbit coupling."], "caution": "The crystal's structure or ground state is in some doubt; see the notes after the results.", "values": {"mean_charges_e": {"Cs": 0.78, "Sn": 0.8, "Se": -1.01, "S": -1.13}, "mean_basin_volumes_Å3": {"Cs": 37.1, "Sn": 27.0, "Se": 39.6, "S": 32.6}}, "structure": {"cell": {"a": 13.968, "b": 4.073, "c": 10.198, "beta": 124.18}, "sites": [["Cs", "4i", 0.457, 0, 0.686], ["Sn", "4i", 0.2153, 0, 0.1093], ["Se", "4i", 0.1978, 0, 0.6748], ["S", "2a", 0, 0, 0]], "relaxed_in": "r²SCAN+rVV10", "starting_structure": "a calculated one from the Alexandria database"}, "ground_state": {"method": "r²SCAN+rVV10", "program": "our DFT code", "energy_above_hull_meV_per_atom": 38, "magnetic_order": "none"}, "notes_on_the_results": {"notes": ["The remaining notes are on the crystal's structure and ground state.", "At its size, the gap in r²SCAN+rVV10 is typically 20 to 40% too narrow, by our tests, and can be under half the real one."]}, "run_times": {"this_property": ["Our DFT code, r²SCAN+rVV10 single point with Bader charges (7 atoms, 180 k-points): 35 s on 4 vCPUs (Intel Xeon)."]}}